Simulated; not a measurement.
{"formula": "RbY(TeO3)2", "space_group": "Pnma", "property": "formation and cohesive energy", "units": {"formation energy": "eV per atom", "cohesive energy": "eV per atom"}, "notes": ["The measured volume is a single paper's, mostly at room temperature, and other papers' can differ from it by 1 or 2%.", "These energies are for 0 K, without zero-point motion, and without spin–orbit coupling unless their method names it.", "The starting structure is a measured one from the Crystallography Open Database, with 40 atoms in the primitive cell.", "A method without structure_from relaxed the crystal itself. Its time sums all of its runs on this crystal, with any search of magnetic orders. A method with structure_from starts from that ground state, whose runs its time leaves out, and so does one with relaxed_again_from, which then relaxes the crystal by its own method. Runs on elements and free atoms, which many crystals share, are mostly left out too. Machines differ, so like runs' times can differ severalfold. K-points are counted before symmetry."], "calculated": {"the local density approximation": [{"method": "LDA", "program": "our DFT code", "notes": ["Its PAW files were made for PBE, and in tests two programs' LDA formation energies typically differed by 0.01 eV per atom, and by 0.02 in oxides."], "values": {"formation energy": -2.135}, "volume_above_measured_percent": -8.9, "vCPU_hours": 0.27, "longest_run": "Our DFT code, LDA single point with band energies (40 atoms, 18 k-points, bands at 4 k-points): 36 s on 4 vCPUs (Intel Xeon)"}], "GGAs": [{"method": "BLYP", "program": "our DFT code", "values": {"formation energy": -1.934}, "volume_above_measured_percent": 15.7, "vCPU_hours": 0.43, "longest_run": "Our DFT code, BLYP single point (40 atoms, 12 k-points, spin-polarised): 44 s on 4 vCPUs (Intel Xeon)"}, {"method": "PBE", "program": "VASP 6.6.1", "values": {"formation energy": -1.884}, "volume_above_measured_percent": 8.7}, {"method": "PBE", "program": "our DFT code", "values": {"formation energy": -1.873}, "volume_above_measured_percent": 9.3, "vCPU_hours": 0.38, "longest_run": "Our DFT code, PBE single point with band energies (40 atoms, 12 k-points, bands at 7 k-points): 40 s on 4 vCPUs (Intel Xeon)"}, {"method": "PBEsol", "program": "our DFT code", "values": {"formation energy": -1.917}, "volume_above_measured_percent": -0.7, "vCPU_hours": 0.37, "longest_run": "Our DFT code, PBEsol single point (40 atoms, 12 k-points, spin-polarised): 43 s on 4 vCPUs (Intel Xeon)"}, {"method": "PBEsol", "program": "VASP 6.6.1", "values": {"formation energy": -1.928}, "volume_above_measured_percent": 0.0}, {"method": "revPBE", "program": "our DFT code", "values": {"formation energy": -1.763}, "volume_above_measured_percent": 16.9, "vCPU_hours": 0.32, "longest_run": "Our DFT code, revPBE single point (40 atoms, 12 k-points, spin-polarised): 44 s on 4 vCPUs (Intel Xeon)"}, {"method": "RPBE", "program": "our DFT code", "values": {"formation energy": -1.76}, "volume_above_measured_percent": 18.9, "vCPU_hours": 0.32, "longest_run": "Our DFT code, RPBE single point (40 atoms, 12 k-points, spin-polarised): 43 s on 4 vCPUs (Intel Xeon)"}], "GGAs with dispersion forces": [{"method": "BEEF-vdW", "program": "VASP 6.6.1", "values": {"formation energy": -1.935}, "volume_above_measured_percent": 10.7}, {"method": "optB86b-vdW", "program": "VASP 6.6.1", "values": {"formation energy": -2.017}, "volume_above_measured_percent": -2.0}, {"method": "PBE+D3", "program": "our DFT code", "values": {"formation energy": -1.927}, "volume_above_measured_percent": 0.4, "vCPU_hours": 0.29, "longest_run": "Our DFT code, PBE+D3 single point with band energies (40 atoms, 12 k-points, bands at 7 k-points): 39 s on 4 vCPUs (Intel Xeon)"}, {"method": "rev-vdW-DF2", "program": "VASP 6.6.1", "values": {"formation energy": -2.002}, "volume_above_measured_percent": -1.4}, {"method": "revPBE+D3", "program": "our DFT code", "values": {"formation energy": -1.858}, "volume_above_measured_percent": 0.4, "vCPU_hours": 0.31, "longest_run": "Our DFT code, revPBE+D3 single point with band energies (40 atoms, 18 k-points, bands at 7 k-points): 48 s on 4 vCPUs (Intel Xeon)"}, {"method": "rVV10", "program": "VASP 6.6.1", "values": {"formation energy": -2.032}, "volume_above_measured_percent": 0.6}, {"method": "vdW-DF-cx", "program": "VASP 6.6.1", "values": {"formation energy": -1.96}, "volume_above_measured_percent": -3.2}, {"method": "vdW-DF2", "program": "VASP 6.6.1", "values": {"formation energy": -2.11}, "volume_above_measured_percent": 8.9}, {"method": "vdW-DF3-opt2", "program": "VASP 6.6.1", "values": {"formation energy": -2.032}, "volume_above_measured_percent": -2.5}], "meta-GGAs": [{"method": "LAK", "program": "VASP 6.6.1", "values": {"formation energy": -2.103}, "volume_above_measured_percent": 3.7, "notes_on_the_results": {"notes": ["Its formation energy is from bcc Rb (space group Im-3m), hcp Y (space group P6_3/mmc, ferromagnetic in LAK, unlike the real metal), trigonal Te (space group P3_121) and O₂ molecules."]}}, {"method": "MS2", "program": "VASP 6.6.1", "values": {"formation energy": -1.966}, "volume_above_measured_percent": 1.6, "notes_on_the_results": {"notes": ["Its formation energy is from bcc Rb (space group Im-3m), hcp Y (space group P6_3/mmc, ferromagnetic in MS2, unlike the real metal), trigonal Te (space group P3_121) and O₂ molecules."]}}, {"method": "revTPSS", "program": "VASP 6.6.1", "notes": ["In our tests this functional took one or more elements, which it isn't run on, to energies that seem too low by over 0.1 eV per atom. A compound could do the same."], "values": {"formation energy": -1.898}, "volume_above_measured_percent": 3.9}, {"method": "r²SCAN", "program": "our DFT code", "values": {"formation energy": -2.037, "cohesive energy": 4.68}, "volume_above_measured_percent": 1.6, "vCPU_hours": 0.48, "longest_run": "Our DFT code, r²SCAN single point with band energies (40 atoms, 12 k-points, bands at 80 k-points): 44 s on 16 vCPUs (Intel Xeon)", "notes_on_the_results": {"notes": ["Its formation energy is from bcc Rb (space group Im-3m), hcp Y (space group P6_3/mmc, ferromagnetic in r²SCAN, unlike the real metal; the moments lower it by about 40 meV per atom), trigonal Te (space group P3_121) and O₂ molecules."]}}, {"method": "r²SCAN", "program": "VASP 6.6.1", "values": {"formation energy": -2.054, "cohesive energy": 4.68}, "volume_above_measured_percent": 1.5, "notes_on_the_results": {"notes": ["Its formation energy is from bcc Rb (space group Im-3m), hcp Y (space group P6_3/mmc, ferromagnetic in r²SCAN, unlike the real metal; the moments lower it by about 40 meV per atom), trigonal Te (space group P3_121) and O₂ molecules."]}}, {"method": "r²SCAN+D3", "program": "our DFT code", "values": {"formation energy": -2.071}, "volume_above_measured_percent": -2.1, "vCPU_hours": 0.31, "longest_run": "Our DFT code, r²SCAN+D3 single point with band energies (40 atoms, 18 k-points, bands at 80 k-points): 22 s on 16 vCPUs (AMD EPYC)", "notes_on_the_results": {"notes": ["Its formation energy is from bcc Rb (space group Im-3m), hcp Y (space group P6_3/mmc, ferromagnetic in r²SCAN+D3, unlike the real metal; the moments lower it by about 40 meV per atom), trigonal Te (space group P3_121) and O₂ molecules."]}}, {"method": "r²SCAN+D4", "program": "our DFT code", "values": {"formation energy": -2.069}, "volume_above_measured_percent": -1.1, "vCPU_hours": 0.43, "longest_run": "Our DFT code, r²SCAN+D4 single point with band energies (40 atoms, 18 k-points, bands at 80 k-points): 39 s on 16 vCPUs (AMD EPYC)", "notes_on_the_results": {"notes": ["Its formation energy is from bcc Rb (space group Im-3m), hcp Y (space group P6_3/mmc, ferromagnetic in r²SCAN+D4, unlike the real metal; the moments lower it by about 40 meV per atom), trigonal Te (space group P3_121) and O₂ molecules."]}}, {"method": "r²SCAN+rVV10", "program": "our DFT code", "values": {"formation energy": -2.084, "cohesive energy": 4.81}, "volume_above_measured_percent": -3.2, "vCPU_hours": 0.4, "longest_run": "Our DFT code, r²SCAN+rVV10 single point (40 atoms, 12 k-points): 31 s on 4 vCPUs (Intel Xeon)", "notes_on_the_results": {"notes": ["Its formation energy is from bcc Rb (space group Im-3m), hcp Y (space group P6_3/mmc, ferromagnetic in r²SCAN+rVV10, unlike the real metal; the moments lower it by about 40 meV per atom), trigonal Te (space group P3_121) and O₂ molecules."]}}, {"method": "r²SCAN+rVV10, corrected for spin–orbit coupling", "program": "our DFT code", "structure_from": "r²SCAN+rVV10", "spin_orbit_shift_from": {"formation energy": "r²SCAN+rVV10+SOC in our DFT code"}, "values": {"formation energy": -2.074}, "vCPU_hours": 0.19, "longest_run": "Our DFT code, r²SCAN+rVV10+SOC single point with band energies (40 atoms, 12 k-points, bands at 13 k-points): 42 s on 16 vCPUs (Intel Xeon)", "notes_on_the_results": {"notes": ["Its formation energy is from bcc Rb (space group Im-3m), hcp Y (space group P6_3/mmc, ferromagnetic in r²SCAN+rVV10, unlike the real metal; the moments lower it by about 40 meV per atom), trigonal Te (space group P3_121) and O₂ molecules."]}}, {"method": "r²SCAN, corrected for spin–orbit coupling", "program": "our DFT code", "structure_from": "r²SCAN", "spin_orbit_shift_from": {"formation energy": "r²SCAN+SOC in our DFT code"}, "values": {"formation energy": -2.027}, "vCPU_hours": 0.16, "longest_run": "Our DFT code, r²SCAN+SOC single point with band energies (40 atoms, 12 k-points, bands at 13 k-points): 35 s on 16 vCPUs (AMD EPYC)", "notes_on_the_results": {"notes": ["Its formation energy is from bcc Rb (space group Im-3m), hcp Y (space group P6_3/mmc, ferromagnetic in r²SCAN, unlike the real metal; the moments lower it by about 40 meV per atom), trigonal Te (space group P3_121) and O₂ molecules."]}}], "hybrid functionals": [{"method": "B3LYP", "program": "our DFT code", "values": {"formation energy": -2.002}, "volume_above_measured_percent": 10.9, "vCPU_hours": 1.1, "longest_run": "Our DFT code, B3LYP relaxation (40 atoms, 6 k-points, 7 steps): 83 s on 16 vCPUs (AMD EPYC)", "notes_on_the_results": {"notes": ["Its formation energy is from bcc Rb (space group Im-3m), hcp Y (space group P6_3/mmc, antiferromagnetic in the lowest state that our search found in B3LYP, unlike the real metal), trigonal Te (space group P3_121) and O₂ molecules."]}}, {"method": "HSE06", "program": "our DFT code", "values": {"formation energy": -1.904}, "volume_above_measured_percent": 5.9, "vCPU_hours": 1.3, "longest_run": "Our DFT code, HSE06 relaxation (40 atoms, 6 k-points, 7 steps): 2.2 min on 16 vCPUs (Intel Xeon)", "notes_on_the_results": {"notes": ["Its formation energy is from bcc Rb (space group Im-3m), hcp Y (space group P6_3/mmc, ferromagnetic in the lowest state that our search found in HSE06, unlike the real metal; the moments lower it by about 50 meV per atom), trigonal Te (space group P3_121) and O₂ molecules."]}}, {"method": "HSE06", "program": "VASP 6.6.1", "values": {"formation energy": -1.923}, "volume_above_measured_percent": 5.9, "notes_on_the_results": {"notes": ["Its formation energy is from bcc Rb (space group Im-3m), hcp Y (space group P6_3/mmc, ferromagnetic in the lowest state that our search found in HSE06, unlike the real metal; the moments lower it by about 50 meV per atom), trigonal Te (space group P3_121) and O₂ molecules."]}}, {"method": "HSE06+D3", "program": "our DFT code", "values": {"formation energy": -1.968}, "volume_above_measured_percent": -4.5, "vCPU_hours": 1.3, "longest_run": "Our DFT code, HSE06+D3 relaxation (40 atoms, 6 k-points, 7 steps): 2.0 min on 16 vCPUs (AMD EPYC)", "notes_on_the_results": {"notes": ["Its formation energy is from bcc Rb (space group Im-3m), hcp Y (space group P6_3/mmc, antiferromagnetic in the lowest state that our search found in HSE06+D3, unlike the real metal), trigonal Te (space group P3_121) and O₂ molecules."]}}, {"method": "HSEsol", "program": "our DFT code", "values": {"formation energy": -1.956}, "volume_above_measured_percent": -1.5, "vCPU_hours": 4.5, "longest_run": "Our DFT code, HSEsol relaxation (40 atoms, 6 k-points, 7 steps): 12 min on 16 vCPUs (AMD EPYC)", "notes_on_the_results": {"notes": ["Its formation energy is from bcc Rb (space group Im-3m), hcp Y (space group P6_3/mmc, ferromagnetic in the lowest state that our search found in HSEsol, unlike the real metal), trigonal Te (space group P3_121) and O₂ molecules."]}}, {"method": "PBE0", "program": "our DFT code", "values": {"formation energy": -1.916}, "volume_above_measured_percent": 5.6, "vCPU_hours": 1.2, "longest_run": "Our DFT code, PBE0 relaxation (40 atoms, 6 k-points, 7 steps): 1.8 min on 16 vCPUs (AMD EPYC)", "notes_on_the_results": {"notes": ["Its formation energy is from bcc Rb (space group Im-3m), hcp Y (space group P6_3/mmc, ferromagnetic in the lowest state that our search found in PBE0, unlike the real metal), trigonal Te (space group P3_121) and O₂ molecules."]}}, {"method": "r²SCAN0", "program": "our DFT code", "values": {"formation energy": -2.018}, "volume_above_measured_percent": 0.4, "vCPU_hours": 1.1, "longest_run": "Our DFT code, r²SCAN0 relaxation (40 atoms, 6 k-points, 6 steps): 87 s on 16 vCPUs (AMD EPYC)", "notes_on_the_results": {"notes": ["Its formation energy is from bcc Rb (space group Im-3m), hcp Y (space group P6_3/mmc, antiferromagnetic in the lowest state that our search found in r²SCAN0, unlike the real metal), trigonal Te (space group P3_121) and O₂ molecules."]}}, {"method": "r²SCANh", "program": "our DFT code", "values": {"formation energy": -2.029}, "volume_above_measured_percent": 1.1, "vCPU_hours": 1.0, "longest_run": "Our DFT code, r²SCANh relaxation (40 atoms, 6 k-points, 5 steps): 1.7 min on 16 vCPUs (AMD EPYC)", "notes_on_the_results": {"notes": ["Its formation energy is from bcc Rb (space group Im-3m), hcp Y (space group P6_3/mmc, ferromagnetic in the lowest state that our search found in r²SCANh, unlike the real metal; the moments lower it by about 75 meV per atom), trigonal Te (space group P3_121) and O₂ molecules."]}}, {"method": "HSE06, corrected for spin–orbit coupling", "program": "our DFT code", "structure_from": "HSE06", "spin_orbit_shift_from": {"formation energy": "r²SCAN+SOC in our DFT code"}, "values": {"formation energy": -1.893}, "vCPU_hours": 0.76, "longest_run": "Our DFT code, HSE06+SOC single point (40 atoms, 6 k-points): 66 s on 32 vCPUs (AMD EPYC)", "notes_on_the_results": {"notes": ["Its formation energy is from bcc Rb (space group Im-3m), hcp Y (space group P6_3/mmc, ferromagnetic in the lowest state that our search found in HSE06, unlike the real metal; the moments lower it by about 50 meV per atom), trigonal Te (space group P3_121) and O₂ molecules."]}}]}, "without_a_value": [{"methods": ["AM05 in VASP"], "why": "Our set-up doesn't run it."}, {"methods": ["optB88-vdW in VASP"], "why": "Our set-up doesn't run it."}, {"methods": ["r²SCAN in ABINIT"]}, {"methods": ["SCAN in VASP"], "why": "Our set-up doesn't run it."}, {"methods": ["r²SCAN-L in VASP"], "why": "Our set-up doesn't run it."}, {"methods": ["OFR2 in VASP"], "why": "Our set-up doesn't run it."}]}